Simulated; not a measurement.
{"formula": "Ag2TiSiO5", "space_group": "P4/nmm", "property": "Bader charges", "method": {"name": "r²SCAN, with Bader's analysis of the density", "program": "our DFT code", "known_error": "In our tests on over 100 crystals, our DFT code's and VASP's mean charges of an element differed by 0.01 e in the median, and by about 0.3 e at most, in perchlorates, where our DFT code's match a calculation with all the electrons."}, "notes": ["Sites are numbered by element in the order of the structure's list, and are given only where an element's atoms differ by 0.05 e or more.", "A Bader charge is not an oxidation state: in a salt it's usually smaller, and in an alloy it also counts how the atoms share the space.", "Our own script averages the atoms' charges, and gives any maximum of the density on a bond between two like atoms of a non-metal or metalloid to those atoms.", "The remaining notes are on the crystal's structure and ground state.", "r²SCAN puts Cu's and Ag's filled d levels too high, so such a compound's gap is typically 0.8 to 1.5 eV too narrow, and can close."], "values": {"mean_charges_e": {"Ag": 0.69, "Ti": 2.28, "Si": 3.32, "O": -1.4}, "charges_of_unlike_sites_e": {"O1": -1.05, "O2": -1.48}, "mean_basin_volumes_Å3": {"Ag": 18.1, "Ti": 7.7, "Si": 2.8, "O": 13.6}}, "structure": {"origin_choice": 2, "cell": {"a": 6.473, "c": 5.462}, "sites": [["Ag", "4d", 0, 0, 0], ["Ti", "2c", 0.25, 0.25, 0.437], ["Si", "2b", 0.75, 0.25, 0.5], ["O", "2c", 0.25, 0.25, 0.7475], ["O", "8i", 0.25, 0.5427, 0.3303]], "relaxed_in": "r²SCAN", "starting_structure": "a calculated one from the Alexandria database"}, "ground_state": {"method": "r²SCAN", "program": "our DFT code", "energy_above_hull_meV_per_atom": 37, "magnetic_order": "none"}, "run_times": {"this_property": ["Our DFT code, r²SCAN single point with Bader charges (18 atoms, 160 k-points): 31 s on 4 vCPUs (AMD EPYC)."]}}